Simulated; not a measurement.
{"defect": "interstitial H", "place": "1.6 Å into the amorphous SiO₂ from interface 1, the Ga face, (0001), of GaN under SiO₂", "stack": "SiO₂ on the polar faces of GaN", "series": ["interstitial H in a stack of SiO₂ on the polar faces of GaN, by its depth at interface 1, the Ga face, (0001), of GaN under SiO₂"], "model": "The clean cell has 266 atoms and is 11.5 × 11.5 Å in the plane. It repeats 12 Å of GaN and 13 Å of amorphous SiO₂, with no vacuum. In the plane the GaN has r²SCAN's lattice constant (a = 3.184 Å). The film is one small, fully bonded network of about 2.3 g/cm³, which stands in for the glass. Interface 1 has 12 Ga–O bonds to the film. Interface 2 has seven N–Si and four N–Ga bonds to the film, with four Ga atoms in the film beside it. Both faces' bonding was chosen by counting electrons, to fill every bond and to offset the crystal's polarisation. The cell has one threefold Ga atom and three threefold O atoms. The cell is one of 48 networks that were annealed by switching bonds under a model of springs, with six H atoms on chosen sorts of site. The learned potential PET-MAD relaxed the lowest, and r²SCAN chose among eight for a low energy, a clean gap, a small field in the channel and a usual density. The cell was aged until 47 anneals and pushes with PET-MAD proposed nothing that r²SCAN put 0.01 eV lower. r²SCAN then relaxed its atoms and its period. A real interface has many local structures, and this is only one.", "method": "Plane-wave PAW DFT in our DFT code, with waves that fade out about a cutoff of 510 eV and end at 561, the one k-point (¼, ¼, ¼) and 0.01 eV of Gaussian smearing. The meta-GGA r²SCAN and the screened hybrid HSE06 each relaxed all the atoms, at a fixed lattice. The learned potential PET-MAD, which knows no charge, relaxed 70 starts near this site and proposed 22 forms. Rough neutral single points, and then the relaxed states' orbitals, suggested which charges could be stable with the Fermi level between about -1.0 and 4.8 eV on HSE06's scale below. No charge past ±4 was tried, nor past ±2 in a cell that differs from the clean one only by an O atom or an added H. r²SCAN relaxed the likeliest forms, and some that were built by rule, with the charge +1, 0 or −1. In each charge that it held, it also relaxed any new form among the lowest two that another learned potential found from those forms and 32 or more distortions. That search had two rounds, whose starts and forms are counted together, repeats included. The second had more and other distortions, and handed up to twice as many forms to r²SCAN. HSE06 relaxed the lowest of them and further starts, with the charge +1, 0 or −1. Each charge's lowest state was then solved again, in every functional, with a free spin and a search for lower electronic states. A charge counts only if it stays at the defect. Its periodic images are removed by this study's own solution of Komsa and Pasquarello's model, with a Gaussian charge and a fitted dipole between layers of calculated permittivity, lined up at the far atoms. As a check, HSE06 relaxed each state again in a cell of twice the area, without that search. A layer's band edges are calculated apart, in the same functional on a k-mesh, and lined up by the potential at its inner atoms. They are the bulk material's, and lack a thin layer's confinement, though a monolayer's are those of the lone sheet. A crystal's have r²SCAN's shift from spin–orbit coupling, which nothing else has, and a glass's lie in the tails of its bands. No energy has vibrations or temperature.", "known_errors": "Against 10 measured levels of dangling bonds at Si and SiC under SiO₂, HSE06 was 0.58 eV off on average (28% of the gap). That failed our check, as it did no better between like cases than predicting no change. On Si its +1/0 levels were on average 0.31 eV too low (28%), and its 0/−1 levels 0.13 eV too high (12%). On SiC those of a C adatom over a second-layer C, which may not be the measured centre, were 2.01 eV too high (62%). On the hollow site, which was tried afterwards, its +1/0 level was 0.43 eV too low (13%), and its 0/−1 level 0.92 eV too high (28%). Against 46 measured levels of main-group defects in bulk crystals, placed in the middle of such stacks' channels, HSE06 gave a value for 43, and was 0.13 eV off on average (7% of the gap). That missed our marks, but beat predicting no change between like cases. Against 24 measured levels of transition metals placed likewise, HSE06 was 0.18 eV off on average (13% of the gap). That passed our check. Against 9 measured levels in insulators, which are less surely assigned, HSE06 gave a value for 7, and was 0.54 eV off on average (8% of the insulator's calculated gap), mostly too low. That missed our marks, but beat predicting no change between like cases. Against 36 measured valence offsets at insulators, HSE06 was 0.73 eV off on average (36% of their size), mostly too low. That missed our marks, but beat predicting no change between like cases. HSE06's isotropic hyperfine couplings were a median of 22% from 9 measured ones. That missed our marks, but beat predicting no change between like cases. This stack's HSE06 barrier for holes from GaN into amorphous SiO₂, at its (0001) face, is 1.16 eV (53%) under the median of 4 laboratories' measurements, which span 1.4 eV. This stack's HSE06 barrier for holes from GaN into amorphous SiO₂, at its (000-1) face, is 1.60 eV (60%) under the median of 2 laboratories' measurements, which span 1.1 eV. This stack's HSE06 barrier for electrons from GaN into amorphous SiO₂, at its (0001) face, is 0.31 eV (11%) over one laboratory's measurement. This stack's HSE06 barrier for electrons from GaN into amorphous SiO₂, at its (000-1) face, is 1.10 eV (52%) over one laboratory's measurement. A 4×4 k-mesh moved r²SCAN's formation energies of seven defects by up to 0.03 eV (about 1%) in a stack on Si that is 12 Å wide, and a Si vacancy's by 0.18 eV (about 5%) in one of 11 Å. The search for forms had one round unless the method says two, and it can miss a lower one, above all in a glass. After one round, a harder search put some charge over 0.1 eV lower in r²SCAN in 18 of 70 random defects, by 0.55 eV on average (19% of those formation energies) and up to 1.3. After two, a third round did so in 8 of 50 others, by 0.47 eV on average (23% of those formation energies) and up to 1.0. A state with fewer than two unpaired electrons had our DFT code's light search for lower electronic states, and its standard one lowered none of 180 such states. In 139 defects, VASP's r²SCAN levels on the same structures differed by 0.02 eV on average (0.8% of the first layer's HSE06 gap).", "notes": ["In HSE06's charge 0 the H is no atom or hydride, but still a proton on an anion, and each electron beyond charge +1 lies on the stack's own atoms beside it.", "The defect may have further levels in its own layer's wider gap, since a charge whose orbital lies in the bands of GaN can't be kept on it here."], "conventions": "Edges, levels and orbitals count from each functional's own valence edge of GaN, where that layer comes nearest to the defect. A formation energy has the Fermi level there, and exchanges atoms with H₂ molecules. Atoms keep their numbers in the clean stack. The near atoms' places count from the defect's centre, with z across the layers. Each is at its periodic image nearest that, so a bond may cross the cell's edge. An IAO charge is an atom's charge in our DFT code's intrinsic atomic orbitals. A distortion includes any shift of whole layers against each other, which so small a cell can exaggerate.", "band_edges_eV": {"HSE06": {"GaN": {"valence": 0.0, "conduction": 3.21}, "amorphous SiO₂": {"valence": -1.05, "conduction": 6.43}}, "HISS": {"GaN": {"valence": 0.0, "conduction": 4.06}, "amorphous SiO₂": {"valence": -1.33, "conduction": 7.21}}, "TASK": {"GaN": {"valence": 0.0, "conduction": 3.11}, "amorphous SiO₂": {"valence": -0.92, "conduction": 7.57}}, "r²SCAN": {"GaN": {"valence": 0.0, "conduction": 2.36}, "amorphous SiO₂": {"valence": -0.76, "conduction": 5.6}}, "G₀W₀ from HSE06, in the bulk crystal, on HSE06's scale, with no like correction to the defect's levels": {"known_error": "G₀W₀'s edges aren't shown to be better than the hybrids'. It has no vertex terms or vibrations, its gap of Si is 1.41 eV, or 26% over the 1.12 measured at room temperature, and a start from r²SCAN made seven crystals' gaps 6 to 15% narrower.", "GaN": {"valence": -0.8, "conduction": 3.11}}}, "lowest held charges as the Fermi level rises through the gap of GaN": {"HSE06": ["+1", "−1"], "HISS": ["+1", "−1"], "TASK": ["+1", "−1"], "r²SCAN": ["+1", "−1"]}, "charge_states": [{"charge": "+1", "in_HSE06": {"net_spin_moment_mu_B": 0, "atoms": [{"atom": "H267", "bonds_angstrom": {"O154": 0.984}, "iao_charge": 0.43}, {"atom": "Ga136", "bonds_angstrom": {"N129": 1.868, "N122": 1.886, "N121": 1.906}, "bond_angles_degrees": [115.5, 118.0, 118.7], "iao_charge": 0.96, "iao_charge_in_the_clean_stack": 0.96}, {"atom": "O153", "bonds_angstrom": {"Si185": 1.649, "Ga150": 1.879}, "bond_angles_degrees": [112.3], "iao_charge": -0.88, "iao_charge_in_the_clean_stack": -0.81}], "new_bonds_angstrom": {"O154–H267": 0.98}, "broken_bonds_angstrom": {"Ga136–O153": 3.03}, "largest_move_of_a_host_atom_angstrom": {"within 5 Å": 0.6, "beyond": 0.29}, "included_correction_for_periodic_images_eV": 0.14, "near_atoms_angstrom": {"H267": [0.04, 0.03, 0.03], "O154": [0.88, -0.4, -0.27], "O153": [-1.5, 1.1, -0.62], "Si178": [1.96, -0.75, 1.03], "Ga142": [0.78, -0.15, -2.27], "O223": [1.05, -0.6, 2.3], "N135": [-0.98, -0.73, -2.83], "O235": [-1.42, -0.34, 2.81], "O263": [3.06, 0.41, 0.91], "Si185": [-2.54, 2.0, 0.3], "Ga150": [-2.24, 0.67, -2.3], "N121": [1.23, 1.69, -2.76], "O219": [2.65, -2.17, 0.91], "H155": [1.33, -3.22, -0.76], "Si203": [0.01, -0.62, 3.54], "O228": [-1.7, 2.84, 1.4], "Ga136": [-0.18, 2.97, -2.6], "N129": [-1.91, 2.43, -3.06], "N122": [0.21, 4.79, -2.92]}}, "change of HSE06's formation energy in a cell of twice the area, eV": 0.06, "higher_forms_without_the_electronic_search": {"r²SCAN": [{"eV_higher": 0.74, "net_spin_moment_mu_B": 0, "new_bonds_angstrom": {"N121–H267": 1.03}, "broken_bonds_angstrom": {"Ga106–N121": 3.5, "Ga136–O153": 2.67}}, {"eV_higher": 0.8, "net_spin_moment_mu_B": 0, "new_bonds_angstrom": {"O263–H267": 1.0}}, {"eV_higher": 0.92, "net_spin_moment_mu_B": 0, "new_bonds_angstrom": {"O263–H267": 0.97}, "broken_bonds_angstrom": {"Ga136–O153": 2.85}}, {"eV_higher": 0.96, "net_spin_moment_mu_B": 0, "new_bonds_angstrom": {"O266–H267": 0.98}}]}}, {"charge": "0", "calculated": "with carriers in a trap beside the site", "in_HSE06": {"net_spin_moment_mu_B": 1, "atoms": [{"atom": "H267", "bonds_angstrom": {"O154": 0.988}, "iao_charge": 0.43}, {"atom": "Ga136", "bonds_angstrom": {"N129": 1.984, "N122": 1.995, "N121": 2.038}, "bond_angles_degrees": [105.0, 105.7, 109.1], "iao_charge": 0.6, "iao_charge_in_the_clean_stack": 0.96}, {"atom": "O153", "bonds_angstrom": {"Si185": 1.643, "Ga150": 1.872}, "bond_angles_degrees": [112.6], "iao_charge": -0.88, "iao_charge_in_the_clean_stack": -0.81}], "new_bonds_angstrom": {"O154–H267": 0.99}, "broken_bonds_angstrom": {"Ga136–O153": 2.97}, "largest_move_of_a_host_atom_angstrom": {"within 5 Å": 0.77, "beyond": 0.35}, "hirshfeld_spins": {"N122": 0.08}, "hyperfine_couplings_MHz": [{"atom": "Ga136", "isotope": "Ga-69", "isotropic": 3363.1, "principal_values": [3266.9, 3269.6, 3552.8]}, {"atom": "N122", "isotope": "N-14", "isotropic": 44.7, "principal_values": [40.7, 40.9, 52.6]}, {"atom": "N121", "isotope": "N-14", "isotropic": 44.3, "principal_values": [41.4, 41.5, 49.9]}, {"atom": "N129", "isotope": "N-14", "isotropic": 24.8, "principal_values": [22.0, 22.0, 30.4]}], "localised_orbitals": [{"eV": 2.32, "spin": "up", "filling": 1.0, "share_on_the_near_atoms": 0.64, "largest_shares": {"Ga136": 0.49, "N122": 0.09, "N121": 0.08}}], "included_correction_for_periodic_images_eV": -0.01, "near_atoms_angstrom": {"H267": [0.0, 0.0, 0.0], "O154": [0.85, -0.42, -0.28], "O153": [-1.59, 0.97, -0.56], "Si178": [1.92, -0.76, 1.02], "Ga142": [0.79, -0.12, -2.29], "O223": [1.02, -0.61, 2.3], "N135": [-0.97, -0.72, -2.84], "O263": [3.03, 0.41, 0.92], "O235": [-1.45, -0.34, 2.83], "Si185": [-2.57, 1.95, 0.32], "Ga150": [-2.22, 0.68, -2.29], "N121": [1.24, 1.69, -2.78], "O219": [2.63, -2.18, 0.94], "H155": [1.35, -3.23, -0.77], "O228": [-1.73, 2.8, 1.42], "Si203": [-0.01, -0.62, 3.54], "Ga136": [-0.17, 3.03, -2.16], "N129": [-1.86, 2.44, -3.02], "N122": [0.24, 4.82, -2.94]}}, "change of HSE06's formation energy in a cell of twice the area, eV": 0.05, "higher_forms_without_the_electronic_search": {"r²SCAN": [{"eV_higher": 0.7, "net_spin_moment_mu_B": 1, "new_bonds_angstrom": {"O263–H267": 1.01}}, {"eV_higher": 1.15, "net_spin_moment_mu_B": 1, "new_bonds_angstrom": {"Ga136–H267": 1.55}, "broken_bonds_angstrom": {"Ga136–O153": 2.92}}, {"eV_higher": 1.32, "net_spin_moment_mu_B": 1, "new_bonds_angstrom": {"Ga137–H267": 1.56}, "broken_bonds_angstrom": {"N121–Ga137": 2.61}}]}}, {"charge": "−1", "in_HSE06": {"net_spin_moment_mu_B": 0, "atoms": [{"atom": "H267", "bonds_angstrom": {"Ga136": 1.543}, "iao_charge": -0.12}, {"atom": "Ga136", "bonds_angstrom": {"H267": 1.543, "N129": 1.971, "N122": 1.997, "N121": 2.013}, "bond_angles_degrees": [104.6, 105.0, 105.8, 109.6, 111.2, 120.3], "iao_charge": 0.67, "iao_charge_in_the_clean_stack": 0.96}, {"atom": "O153", "bonds_angstrom": {"Si185": 1.616, "Ga150": 1.817}, "bond_angles_degrees": [118.5], "iao_charge": -0.87, "iao_charge_in_the_clean_stack": -0.81}], "new_bonds_angstrom": {"Ga136–H267": 1.54}, "broken_bonds_angstrom": {"Ga136–O153": 2.99}, "largest_move_of_a_host_atom_angstrom": {"within 5 Å": 0.79, "beyond": 0.36}, "included_correction_for_periodic_images_eV": 0.13, "near_atoms_angstrom": {"O154": [1.07, -0.56, -0.42], "O153": [-1.72, 1.02, -0.6], "Si178": [1.93, -0.78, 0.9], "Ga142": [0.79, -0.13, -2.16], "O223": [1.04, -0.71, 2.23], "N135": [-0.97, -0.7, -2.85], "O263": [3.02, 0.43, 0.95], "O235": [-1.43, -0.35, 2.85], "Ga150": [-2.24, 0.69, -2.31], "H267": [-0.09, 3.25, -0.66], "Si185": [-2.63, 2.0, 0.3], "N121": [1.7, -2.79], "Si203": [0.05, -0.64, 3.47], "O228": [-1.76, 2.82, 1.42], "O219": [2.76, -2.17, 0.95], "H155": [1.42, -3.31, -0.77], "Ga136": [-0.16, 3.03, -2.18], "N129": [-1.86, 2.46, -3.02], "N122": [0.23, 4.82, -2.97]}}, "change of HSE06's formation energy in a cell of twice the area, eV": 0.01, "higher_forms_without_the_electronic_search": {"HSE06": [{"eV_higher": 0.15, "net_spin_moment_mu_B": 0, "new_bonds_angstrom": {"Ga144–H267": 1.52}}], "r²SCAN": [{"eV_higher": 0.14, "net_spin_moment_mu_B": 0, "new_bonds_angstrom": {"Ga144–H267": 1.52}}, {"eV_higher": 0.46, "net_spin_moment_mu_B": 0, "new_bonds_angstrom": {"Ga137–H267": 1.53}, "broken_bonds_angstrom": {"Ga137–O151": 2.59}}, {"eV_higher": 1.69, "net_spin_moment_mu_B": 0, "new_bonds_angstrom": {"O154–H267": 1.0}, "broken_bonds_angstrom": {"Ga136–O153": 2.99}}, {"eV_higher": 3.04, "net_spin_moment_mu_B": 0, "new_bonds_angstrom": {"Si198–H267": 1.49}}, {"eV_higher": 3.81, "net_spin_moment_mu_B": 0, "new_bonds_angstrom": {"Si181–H267": 1.53}}]}}], "agreement_of_the_functionals": {"formation_energies_of_one_sign": "3 of 3"}, "run_times": ["r²SCAN relaxation in our DFT code, 27 runs (266 to 267 atoms): 59 to 921 s each on 16 vCPUs (AMD EPYC, AMD EPYC 9755, Intel Xeon).", "search of the defect's forms with the learned potential PET-MAD, 2 runs (267 atoms): 359 to 543 s each on 16 vCPUs (AMD EPYC, Intel Xeon).", "r²SCAN single point with a search for lower states in our DFT code, 4 runs (266 to 267 atoms): 203 to 682 s each on 16 vCPUs (AMD EPYC, Intel Xeon).", "r²SCAN rough single points on the proposed forms in our DFT code, 6 runs (267 atoms): 100 to 594 s each on 16 vCPUs (AMD EPYC, Intel Xeon).", "relaxations with a learned potential, and not DFT, 6 runs (267 atoms): 7 to 13 s each on one shared H100.", "HSE06 relaxation in our DFT code, 4 runs (266 to 267 atoms): 338 to 418 s each on 16 vCPUs (AMD EPYC).", "HSE06 single point with a search for lower states in our DFT code (266 atoms): 41 s on one H200.", "HSE06 relaxation in our DFT code (267 atoms): 817 s on 32 vCPUs (AMD EPYC 9755).", "HSE06 single point with a search for lower states in our DFT code, 5 runs (267 atoms): 706 to 1,999 s each on 32 vCPUs (AMD EPYC, Intel Xeon).", "HISS single point with a search for lower states in our DFT code, 3 runs (267 atoms): 894 to 1,563 s each on 32 vCPUs (AMD EPYC, Intel Xeon).", "HISS single point with a search for lower states in our DFT code (266 atoms): 93 s on one H200.", "TASK single point with a search for lower states in our DFT code, 4 runs (266 to 267 atoms): 142 to 908 s each on 16 vCPUs (AMD EPYC, Intel Xeon).", "HSE06 relaxation in our DFT code (532 atoms): 36 s on one H200.", "HSE06 relaxation in our DFT code, 3 runs (533 atoms): 40 to 100 s each on one H100."]}